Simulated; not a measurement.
{"formula": "Ca2Au2Bi", "space_group": "P4/mbm", "property": "plasma frequency and Fermi velocity", "method": {"name": "r²SCAN+rVV10", "program": "The DFT code and BoltzTraP2 26.3.1", "known_error": "In our tests on 28 metals, its plasma frequencies missed the measured ones by 13% in the median and were mostly too high, most of all in the magnets Fe and FeSn, at 1.7 and 2.6 times the measured."}, "notes": ["BoltzTraP2 interpolated the bands from 225 irreducible k-points. The sums over the Fermi surface are at 300 K, without spin–orbit coupling. The plasma frequency is Drude's, unscreened. All electrons are taken to have one mean free path λ, which isn't calculated. Correlations that make electrons heavier are left out."], "structure": {"cell": {"a": 8.211, "c": 3.642}, "sites": [["Ca", "4g", 0.174, 0.674, 0], ["Au", "4h", 0.3799, 0.8799, 0.5], ["Bi", "2b", 0, 0, 0.5]], "relaxed_in": "r²SCAN+rVV10", "starting_structure": "a calculated one from the Alexandria database"}, "values": {"plasma_frequency_eV": 5.05, "rms_fermi_velocity_1e5_m_per_s": 8.9, "resistivity_times_mean_free_path_1e-16_ohm_m2": 18.1, "lowest_plasma_frequency_eV": 4.22, "highest_plasma_frequency_eV": 6.38, "resistivity_times_mean_free_path_along_best_axis_1e-16_ohm_m2": 12.5, "resistivity_times_mean_free_path_along_worst_axis_1e-16_ohm_m2": 23.3}, "ground_state": {"method": "r²SCAN+rVV10", "program": "dft", "energy_above_hull_meV_per_atom": 41, "magnetic_order": "none"}, "notes_on_the_results": {"notes": ["The plasma frequency is 4.22 eV in the ab plane and 6.38 along c, with a root mean square of 5.05. On their own k-mesh, these sums have 0.30 states per eV and atom at the Fermi level.", "The resistivity times λ is 23.3 × 10⁻¹⁶ Ω m² in the ab plane and 12.5 along c, with a harmonic mean of 18.1.", "The remaining notes are on the crystal's structure and ground state.", "Another structure of this formula, one from OQMD in space group Cmmm, lies 41 meV per atom below the crystal."]}, "run_times": {"this_property": ["r²SCAN+rVV10 single point with band energies, 5 runs (10 atoms, 192 k-points): from 10 s (bands at 45 k-points) to 22 s (bands at 320 k-points) on 16 vCPUs (AMD EPYC), summing to 80 s.", "BoltzTraP2, band interpolation and Boltzmann transport, 3 runs (10 atoms, 6 bands): from 6 s (45 irreducible k-points) to 11 s (225 irreducible k-points) on 4 vCPUs (AMD EPYC), summing to 25 s.", "Together these used 23 vCPU-minutes."]}}